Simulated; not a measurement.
{"formula": "Ba2Au6ZnGa", "space_group": "R-3m", "property": "relaxed structure and formation energy", "method": {"name": "r²SCAN", "program": "our DFT code", "known_error": "On alloys and other crystals with few anions or none in our tests, it missed measured formation enthalpies by 0.05 eV per atom and volumes by 1.5% on average. Its competing phases and elements may have used any of our builds. Put on one zero, their energies agreed within 0.13 meV per atom in nine of ten, but about one magnetic run in fifty ended in another state."}, "notes": ["A learned potential took the relaxation's first steps, and DFT finished it. No distortion of lower symmetry was looked for, except any that an order of spins or orbitals brings, so the crystal may be unstable against one.", "The values with spin–orbit coupling rest on a further run, with no atom moved. All the others leave it out.", "The hull is built from a list of measured and predicted phases of these elements, in the same method. Most of those were relaxed by a learned potential and then loosely by DFT, which in a few left the potential's cell as it was.", "In our tests the cohesive energies of 22 transition metals missed by 0.4 eV per atom on average, and a compound carries its elements' errors in proportion.", "The states at the Fermi level are averaged over about 0.1 eV.", "The formation energy is relative to bcc Ba, fcc Au, hcp Zn and α-Ga.", "Our list of phases has no other structure of this formula, so none was compared."], "values": {"formation_energy_eV_per_atom": -0.573, "energy_above_hull_meV_per_atom": 51, "cohesive_energy_eV_per_atom": 3.47, "band_gap_eV": 0.0, "states_at_fermi_level_per_eV_per_atom": 0.38, "unenhanced_sommerfeld_coefficient_mJ_per_K2_per_mol_of_atoms": 0.89, "density_g_per_cm3": 10.85, "volume_Å3_per_atom": 24.36, "magnetic_order": "none", "formation_energy_with_spin_orbit_eV_per_atom": -0.567, "band_gap_with_spin_orbit_eV": 0.0, "states_at_fermi_level_with_spin_orbit_per_eV_per_atom": 0.4, "dimensions_of_bonding": 3, "is_polar": false, "nearest_neighbours_Å": {"Au–Ga": 2.52, "Au–Zn": 2.57, "Ba–Au": 3.48}, "neighbours": {"Ba": "12 Au (3 at 3.48, 6 at 3.62 and 3 at 3.68 Å), 1 Ga at 3.86 Å, 3 Zn at 4.08 Å and 3 Ba at 4.37 Å", "Au": "1 Ga at 2.52 Å, 1 Zn at 2.57 Å, 4 Au (2 at 2.88 and 2 at 3.06 Å) and 4 Ba (1 at 3.48, 2 at 3.62 and 1 at 3.68 Å)", "Zn": "6 Au at 2.57 Å", "Ga": "6 Au at 2.52 Å and 2 Ba at 3.86 Å"}, "lowest_mixture_of_other_formulas": [{"formula": "BaAu3Ga", "space_group": "P4/nmm", "share_of_atoms": 0.5, "formation_energy_eV_per_atom": -0.636, "structure_is_from": "our own calculations"}, {"formula": "BaAu5Zn2", "space_group": "Pnma", "share_of_atoms": 0.2, "formation_energy_eV_per_atom": -0.489, "structure_is_by_analogy": true}, {"formula": "BaAu2", "space_group": "P6/mmm", "share_of_atoms": 0.15, "formation_energy_eV_per_atom": -0.816, "structure_is_from": "the Materials Project"}, {"formula": "BaAu3Zn2", "space_group": "Cmcm", "share_of_atoms": 0.15, "formation_energy_eV_per_atom": -0.575, "structure_is_from": "OQMD"}], "energy_above_that_mixture_meV_per_atom": 51}, "structure": {"cell": {"a": 6.894, "c": 17.757}, "sites": [["Ba", "6c", 0, 0, 0.2826], ["Au", "18h", 0.1391, 0.8609, 0.1105], ["Zn", "3a", 0, 0, 0], ["Ga", "3b", 0, 0, 0.5]], "relaxed_in": "r²SCAN", "before_relaxation": {"source": "a calculated one from the Alexandria database", "space_group": "R-3m", "cell": {"a": 6.961, "c": 18.068}, "sites": [["Ba", "6c", 0, 0, 0.2816], ["Au", "18h", 0.1397, 0.8603, 0.1098], ["Zn", "3a", 0, 0, 0], ["Ga", "3b", 0, 0, 0.5]]}}, "repeats": [{"of": "relaxation and ground state", "report": ["VASP relaxed Ba₂Au₆ZnGa again in r²SCAN, from our DFT code's structure but with its own starting spins, with VASP's own PAW files and energies of the elements. Our DFT code's values are in brackets.", "It has space group R-3m, with a = 6.895 Å (6.894 Å), c = 17.782 Å (17.757 Å), and no atom shifted by more than 0.006 Å within the cell.", "Formation energy: −0.572 eV per atom (−0.573).", "Volume: 24.40 Å³ per atom (24.36).", "Gap: 0.00 eV (0.00)."], "run_times": {"this_calculation": ["The learned potential PET-OMat, finite-difference Hessian to precondition DFT's relaxation (10 atoms): 9 s on 4 vCPUs (AMD EPYC)."]}}], "notes_on_the_results": {"notes": ["No lower state came from starting with parallel spins."]}, "run_times": {"relaxation_and_ground_state": ["The learned potential PET-MAD, first guess at the structure, which DFT may not use (10 atoms): 12 s on 4 vCPUs (AMD EPYC).", "Our DFT code, r²SCAN single point, 5 runs (10 atoms): from 10 s (5×5×5 k-mesh, light settings) to 22 s (7×7×7 k-mesh) on 4 vCPUs (AMD EPYC), summing to 81 s.", "Our DFT code, r²SCAN relaxation (10 atoms, 196 k-points, 5 steps): 11 s on 16 vCPUs (AMD EPYC).", "Our DFT code, r²SCAN single point with band energies (10 atoms, 6×6×6 k-mesh, bands at 111 k-points): 16 s on 16 vCPUs (AMD EPYC).", "Our DFT code, r²SCAN single point with density of states (10 atoms, 108 k-points, 864-point k-mesh for the density of states): 11 s on 16 vCPUs (AMD EPYC).", "Our DFT code, r²SCAN+SOC single point with density of states (10 atoms, 108 k-points, 864-point k-mesh for the density of states): 31 s on 16 vCPUs (AMD EPYC).", "Together these used 25 vCPU-minutes."]}}